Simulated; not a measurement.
{"material": "amorphous Zn₀.₉Al₀.₁O₀.₇₆N₀.₁₉ on Si", "family": "amorphous insulators on silicon, germanium and other cubic channels", "design": {"channel": "Si", "host": "Zn", "guest": "Al", "share": 0.1, "nitrogen": 0.2}, "what": "one periodic stack of amorphous Zn₀.₉Al₀.₁O₀.₇₆N₀.₁₉ and Si(001), with two interfaces", "formula": "Al8Zn72N18O73Si88", "method": "A stack is periodic, with two abrupt interfaces on Si(001), and has no native oxide, interlayer, hydrogen or fixed charge. The insulator has just enough extra anions to take the electrons of the faces' cut bonds. The insulator was melted and quenched between the faces by the learned potential PET-MAD, with every mass set to 25 u, under restraints that keep the channel whole, its back bonds free of anions, the anions apart and the film unpolarised. Then r²SCAN relaxed it for up to about eight steps at one k-point, with the channel's inner planes held, and lined up the two sides by the potentials at their atoms. The insulator's edges are medians over 6 cells of the glass alone, which PET-MAD quenched and r²SCAN relaxed. They are from PBE0 with 1/ε∞ of exact exchange, in one snapshot of PET-MAD's zero-point and 300 K vibrations. The channel's edges are HSE06's at r²SCAN's lattice, with the valence edge raised as spin–orbit coupling raises r²SCAN's. The code is our DFT code, but for the channel's lattice and spin–orbit shift and the glass's ε∞, which are VASP's.", "check_against_measurements": {"summary": "This method failed its check, against internal photoemission from one group on 12 channels and photoemission from seven groups on silicon. Between channels, a change in the insulator's conduction edge over the channel's valence edge was 0.68 eV off (root mean square), where 0.5 was allowed and predicting no change gives 0.70. A change of insulator was 0.69 eV off for electrons, against 0.64, and 0.87 for holes, against 0.92. Without silica, both were about twice as far off as predicting no change. Against internal photoemission, the conduction edges of insulators other than silica lay 0.5 eV too low on silicon, on average, and 0.5 eV too high on germanium. Barriers for holes were 0.7 eV too high on average, and Al₂O₃'s and HfO₂'s on silicon 0.9 to 2.3 eV too high. Nine of the alloy channels weren't compared, SiGe among them. The channel's gap, which the barrier for electrons subtracts, is unchecked, as are the density, the permittivity and the bonds.", "properties": {}}, "caveats": ["The potential feels no long-range field, and it sets where the ions near the interface end up, and so the interface's dipole. Melting eight pairs again in r²SCAN moved their mean barriers by up to 0.7 eV, and the standard errors leave that out.", "A stack has a gap if r²SCAN gives it over 0.3 eV at its one k-point. The others are averaged in, and the mean is unsound if they are the majority.", "By our own rule, a cell is partly crystallised if its cations' strongest Bragg peak is over half a perfect crystal's. Glassy ones have 0.15 to 0.4 of it, and some lie between.", "The hybrid's gaps of these glasses can miss those of real films by about 2 eV either way. Silica's is 9.9 eV against a measured 8.9 (Afanas'ev and Stesmans, 2000)."], "this_stack": {"electron_barrier_ev": null, "hole_barrier_ev": null, "r2scan_gap_at_one_k_point_ev": 0.126}, "mean_of_all_stacks": {"electron_barrier_ev": null, "hole_barrier_ev": null, "percent_with_a_gap": 30.0}, "partly_crystallised": false, "strongest_bragg_peak_of_the_cations": 0.164, "mean_atom_of_the_channel_faces": {"bonds_to_insulator_anions": 2.0, "bonds_to_insulator_cations": 0.062, "bonds_along_the_face": 0.0, "share_with_under_four_bonds": 0.0}, "largest_force_left_ev_angstrom": 0.1, "quench_ps": 15.6, "structure_from_learned_potential": {"lattice_angstrom": [[10.88, 0.0, 0.0], [0.0, 10.88, 0.0], [0.0, 0.0, 34.408]], "sites_fractional": [["Si", 0.0144, 0.0182, 0.3908], ["Si", 0.2214, 0.2251, 0.3975], ["Si", 0.9801, 0.4743, 0.3947], ["Si", 0.2588, 0.7896, 0.3943], ["Si", 0.4763, 0.9919, 0.3988], ["Si", 0.7718, 0.2655, 0.3972], ["Si", 0.5097, 0.5277, 0.3975], ["Si", 0.7319, 0.711, 0.4047], ["Si", 0.1259, 0.3727, 0.3562], ["Si", 0.3734, 0.1283, 0.3572], ["Si", 0.1228, 0.8812, 0.3513], ["Si", 0.3702, 0.635, 0.357], ["Si", 0.6213, 0.3772, 0.3598], ["Si", 0.8718, 0.1291, 0.3541], ["Si", 0.629, 0.8737, 0.3627], ["Si", 0.8678, 0.6197, 0.3572], ["Si", 0.001, 0.2511, 0.3155], ["Si", 0.253, 0.0053, 0.315], ["Si", 0.9949, 0.7464, 0.3169], ["Si", 0.2509, 0.5023, 0.3176], ["Si", 0.5001, 0.2529, 0.3181], ["Si", 0.746, 0.996, 0.3181], ["Si", 0.504, 0.7547, 0.3183], ["Si", 0.7461, 0.4964, 0.3169], ["Si", 0.125, 0.125, 0.2767], ["Si", 0.375, 0.375, 0.2767], ["Si", 0.125, 0.625, 0.2767], ["Si", 0.375, 0.875, 0.2767], ["Si", 0.625, 0.125, 0.2767], ["Si", 0.875, 0.375, 0.2767], ["Si", 0.625, 0.625, 0.2767], ["Si", 0.875, 0.875, 0.2767], ["Si", 0.0, 0.0, 0.2371], ["Si", 0.25, 0.25, 0.2371], ["Si", 0.0, 0.5, 0.2371], ["Si", 0.25, 0.75, 0.2371], ["Si", 0.5, 0.0, 0.2371], ["Si", 0.75, 0.25, 0.2371], ["Si", 0.5, 0.5, 0.2371], ["Si", 0.75, 0.75, 0.2371], ["Si", 0.125, 0.375, 0.1976], ["Si", 0.375, 0.125, 0.1976], ["Si", 0.125, 0.875, 0.1976], ["Si", 0.375, 0.625, 0.1976], ["Si", 0.625, 0.375, 0.1976], ["Si", 0.875, 0.125, 0.1976], ["Si", 0.625, 0.875, 0.1976], ["Si", 0.875, 0.625, 0.1976], ["Si", 0.0, 0.25, 0.1581], ["Si", 0.25, 0.0, 0.1581], ["Si", 0.0, 0.75, 0.1581], ["Si", 0.25, 0.5, 0.1581], ["Si", 0.5, 0.25, 0.1581], ["Si", 0.75, 0.0, 0.1581], ["Si", 0.5, 0.75, 0.1581], ["Si", 0.75, 0.5, 0.1581], ["Si", 0.125, 0.125, 0.1186], ["Si", 0.375, 0.375, 0.1186], ["Si", 0.125, 0.625, 0.1186], ["Si", 0.375, 0.875, 0.1186], ["Si", 0.625, 0.125, 0.1186], ["Si", 0.875, 0.375, 0.1186], ["Si", 0.625, 0.625, 0.1186], ["Si", 0.875, 0.875, 0.1186], ["Si", 0.0005, 0.0003, 0.0792], ["Si", 0.2514, 0.2469, 0.0783], ["Si", 0.0073, 0.4962, 0.0773], ["Si", 0.252, 0.7438, 0.0786], ["Si", 0.5013, 0.0012, 0.0776], ["Si", 0.7525, 0.2467, 0.0788], ["Si", 0.5064, 0.4993, 0.0796], ["Si", 0.7491, 0.7491, 0.0769], ["Si", 0.1369, 0.3707, 0.0358], ["Si", 0.3774, 0.1281, 0.0372], ["Si", 0.1212, 0.8691, 0.0411], ["Si", 0.3854, 0.6208, 0.0394], ["Si", 0.6318, 0.3758, 0.04], ["Si", 0.8754, 0.1216, 0.0385], ["Si", 0.6279, 0.881, 0.0364], ["Si", 0.8799, 0.621, 0.0381], ["Si", 0.9875, 0.2576, 0.9991], ["Si", 0.2655, 0.9723, 0.0027], ["Si", 0.9759, 0.7708, 0.9993], ["Si", 0.2977, 0.4711, 0.9978], ["Si", 0.4981, 0.2698, 0.999], ["Si", 0.7729, 0.985, 0.9949], ["Si", 0.4824, 0.7712, 0.9985], ["Si", 0.7805, 0.4721, 0.999], ["Zn", 0.829, 0.0673, 0.5545], ["Zn", 0.0662, 0.6257, 0.5535], ["O", 0.4294, 0.4804, 0.4346], ["O", 0.5132, 0.6705, 0.6165], ["O", 0.4589, 0.8289, 0.862], ["O", 0.1977, 0.9148, 0.8429], ["O", 0.4565, 0.9725, 0.5086], ["Zn", 0.5828, 0.4767, 0.7928], ["Zn", 0.9046, 0.004, 0.7057], ["Zn", 0.9206, 0.5486, 0.4759], ["Zn", 0.1957, 0.6228, 0.4672], ["O", 0.5595, 0.7129, 0.7119], ["O", 0.4208, 0.4147, 0.8147], ["O", 0.0767, 0.9764, 0.7082], ["Zn", 0.4191, 0.0004, 0.6826], ["Zn", 0.1215, 0.225, 0.4811], ["N", 0.2872, 0.2563, 0.9072], ["O", 0.6324, 0.3928, 0.5639], ["Zn", 0.3895, 0.8871, 0.5518], ["Al", 0.6527, 0.1601, 0.9231], ["Zn", 0.7074, 0.6631, 0.7474], ["Zn", 0.7852, 0.9238, 0.6553], ["Zn", 0.5041, 0.6322, 0.4675], ["O", 0.0108, 0.6879, 0.4995], ["O", 0.6666, 0.3277, 0.8114], ["Zn", 0.5875, 0.7057, 0.567], ["Al", 0.4139, 0.3642, 0.9207], ["Zn", 0.1364, 0.5676, 0.6367], ["N", 0.8008, 0.2275, 0.8988], ["O", 0.1595, 0.7436, 0.4279], ["Zn", 0.3643, 0.6487, 0.9307], ["Zn", 0.8352, 0.2679, 0.6811], ["Zn", 0.0864, 0.5704, 0.9377], ["Zn", 0.405, 0.0723, 0.7767], ["Zn", 0.3455, 0.3814, 0.4727], ["Zn", 0.863, 0.3752, 0.9238], ["Zn", 0.6056, 0.7445, 0.6582], ["Zn", 0.1, 0.1517, 0.5675], ["O", 0.8035, 0.9486, 0.5097], ["Zn", 0.0238, 0.5559, 0.8535], ["O", 0.2188, 0.111, 0.7731], ["O", 0.1886, 0.2422, 0.532], ["O", 0.8862, 0.3665, 0.986], ["Zn", 0.0803, 0.3561, 0.7884], ["Al", 0.8089, 0.9253, 0.7832], ["Zn", 0.1357, 0.807, 0.6951], ["O", 0.9802, 0.7701, 0.5756], ["Al", 0.2967, 0.8007, 0.8603], ["O", 0.7661, 0.0176, 0.603], ["O", 0.5254, 0.5927, 0.523], ["O", 0.6542, 0.6383, 0.804], ["O", 0.2027, 0.0025, 0.9604], ["Zn", 0.9465, 0.1203, 0.9031], ["O", 0.3795, 0.4598, 0.5709], ["Zn", 0.1464, 0.3198, 0.8776], ["O", 0.8445, 0.4272, 0.5062], ["Zn", 0.1522, 0.5298, 0.7155], ["O", 0.787, 0.745, 0.6515], ["Zn", 0.3316, 0.6383, 0.5373], ["Zn", 0.4328, 0.5008, 0.6246], ["Zn", 0.3158, 0.5105, 0.848], ["O", 0.2455, 0.2668, 0.4429], ["Zn", 0.8873, 0.6297, 0.6869], ["Zn", 0.0246, 0.8652, 0.8508], ["N", 0.0624, 0.6415, 0.6831], ["N", 0.6074, 0.6296, 0.42], ["N", 0.0972, 0.4898, 0.5882], ["Zn", 0.5922, 0.2185, 0.5581], ["O", 0.148, 0.4402, 0.835], ["O", 0.0272, 0.2007, 0.9571], ["Zn", 0.2401, 0.197, 0.721], ["O", 0.5256, 0.0631, 0.4369], ["O", 0.9824, 0.9418, 0.9019], ["Zn", 0.6274, 0.4174, 0.7019], ["Zn", 0.3874, 0.8849, 0.4671], ["O", 0.1384, 0.7888, 0.7616], ["O", 0.8245, 0.7259, 0.4422], ["N", 0.5152, 0.7293, 0.9516], ["Zn", 0.4094, 0.1366, 0.8897], ["O", 0.7665, 0.5393, 0.7128], ["N", 0.8649, 0.8646, 0.9832], ["O", 0.5843, 0.2001, 0.9684], ["O", 0.0129, 0.4577, 0.9035], ["N", 0.9224, 0.297, 0.803], ["O", 0.2454, 0.4992, 0.5036], ["O", 0.6913, 0.8975, 0.8185], ["N", 0.3175, 0.1525, 0.6728], ["Zn", 0.963, 0.3754, 0.6011], ["Zn", 0.9921, 0.7837, 0.4443], ["N", 0.7183, 0.2709, 0.7179], ["Zn", 0.3398, 0.7465, 0.6285], ["Zn", 0.3448, 0.4213, 0.7645], ["Zn", 0.1946, 0.1684, 0.9426], ["O", 0.3702, 0.8708, 0.9928], ["Zn", 0.5504, 0.8596, 0.9125], ["O", 0.3131, 0.5835, 0.6595], ["Zn", 0.6271, 0.9531, 0.5167], ["Zn", 0.7721, 0.73, 0.8444], ["O", 0.3955, 0.5076, 0.8978], ["O", 0.7514, 0.5093, 0.9533], ["O", 0.1847, 0.3654, 0.742], ["Zn", 0.1153, 0.9688, 0.7641], ["Zn", 0.7998, 0.2923, 0.847], ["O", 0.9204, 0.2281, 0.5603], ["Zn", 0.9763, 0.1364, 0.8152], ["O", 0.2391, 0.5537, 0.963], ["O", 0.0379, 0.5224, 0.4355], ["Zn", 0.4221, 0.5931, 0.7072], ["O", 0.2873, 0.8714, 0.6664], ["O", 0.5713, 0.8888, 0.5692], ["O", 0.5825, 0.932, 0.653], ["N", 0.5415, 0.3871, 0.6518], ["O", 0.7364, 0.1945, 0.4374], ["Zn", 0.4467, 0.2409, 0.6479], ["O", 0.4875, 0.317, 0.5028], ["O", 0.7206, 0.7685, 0.8986], ["N", 0.4995, 0.0278, 0.7333], ["N", 0.949, 0.7023, 0.8373], ["Zn", 0.8477, 0.0605, 0.462], ["Al", 0.5011, 0.4387, 0.5377], ["N", 0.4253, 0.1126, 0.8308], ["Zn", 0.9402, 0.0788, 0.6338], ["O", 0.2731, 0.6739, 0.8287], ["O", 0.874, 0.373, 0.4072], ["O", 0.9541, 0.9557, 0.4299], ["Zn", 0.5315, 0.7575, 0.8153], ["O", 0.3533, 0.7192, 0.4839], ["Zn", 0.2133, 0.4024, 0.555], ["Zn", 0.9838, 0.7315, 0.7831], ["Zn", 0.8359, 0.8737, 0.9266], ["O", 0.7966, 0.0416, 0.7492], ["O", 0.0421, 0.7252, 0.9587], ["O", 0.2442, 0.7584, 0.9065], ["O", 0.2865, 0.592, 0.7479], ["Zn", 0.6638, 0.6473, 0.9374], ["Al", 0.6027, 0.9969, 0.6067], ["Zn", 0.5808, 0.1957, 0.4699], ["Zn", 0.7968, 0.2937, 0.7657], ["O", 0.8372, 0.7877, 0.7565], ["N", 0.4066, 0.3775, 0.9761], ["Zn", 0.8782, 0.7906, 0.5261], ["Zn", 0.6448, 0.1161, 0.7275], ["N", 0.0875, 0.0282, 0.6055], ["O", 0.7119, 0.1788, 0.5177], ["O", 0.5035, 0.4654, 0.7403], ["Zn", 0.128, 0.8684, 0.5857], ["Zn", 0.2367, 0.0872, 0.8361], ["Zn", 0.6762, 0.4235, 0.6213], ["Zn", 0.8498, 0.6823, 0.6035], ["O", 0.9455, 0.2564, 0.6432], ["Zn", 0.2016, 0.0451, 0.6482], ["O", 0.9535, 0.1891, 0.482], ["Zn", 0.1256, 0.8667, 0.93], ["Zn", 0.51, 0.8577, 0.7363], ["O", 0.7439, 0.0352, 0.9505], ["O", 0.757, 0.6835, 0.5517], ["O", 0.522, 0.1349, 0.5998], ["O", 0.9589, 0.9657, 0.8041], ["Zn", 0.7665, 0.5067, 0.5488], ["Al", 0.2738, 0.7179, 0.7794], ["Zn", 0.5134, 0.2735, 0.8364], ["N", 0.2765, 0.7735, 0.5739], ["N", 0.3628, 0.8909, 0.4129], ["Zn", 0.5556, 0.9912, 0.8416], ["O", 0.5602, 0.0355, 0.9003], ["O", 0.0832, 0.1572, 0.8609], ["O", 0.1154, 0.12, 0.4058], ["Al", 0.8566, 0.2692, 0.5139], ["O", 0.406, 0.8088, 0.7789], ["O", 0.8242, 0.4964, 0.6055], ["O", 0.539, 0.2802, 0.8974]]}, "structure_after_r2scan": {"lattice_angstrom": [[10.88, 0.0, 0.0], [0.0, 10.88, 0.0], [0.0, 0.0, 34.408]], "sites_fractional": [["Si", 0.0119, 0.0178, 0.3915], ["Si", 0.2191, 0.224, 0.3983], ["Si", 0.9807, 0.4738, 0.3958], ["Si", 0.2576, 0.7896, 0.3948], ["Si", 0.4762, 0.9931, 0.3999], ["Si", 0.771, 0.267, 0.3972], ["Si", 0.5071, 0.5276, 0.3978], ["Si", 0.7332, 0.7072, 0.4049], ["Si", 0.1263, 0.3729, 0.3565], ["Si", 0.3724, 0.1293, 0.3572], ["Si", 0.1207, 0.8813, 0.3516], ["Si", 0.3688, 0.6354, 0.3571], ["Si", 0.6196, 0.377, 0.3599], ["Si", 0.8706, 0.1292, 0.3543], ["Si", 0.6295, 0.8737, 0.3631], ["Si", 0.8702, 0.6193, 0.3569], ["Si", 0.001, 0.2507, 0.3161], ["Si", 0.2524, 0.0049, 0.3157], ["Si", 0.9953, 0.7463, 0.3168], ["Si", 0.2512, 0.5023, 0.3176], ["Si", 0.5, 0.2523, 0.318], ["Si", 0.746, 0.9957, 0.3182], ["Si", 0.5035, 0.7547, 0.319], ["Si", 0.7456, 0.4963, 0.3174], ["Si", 0.125, 0.125, 0.2767], ["Si", 0.375, 0.375, 0.2767], ["Si", 0.125, 0.625, 0.2767], ["Si", 0.375, 0.875, 0.2767], ["Si", 0.625, 0.125, 0.2767], ["Si", 0.875, 0.375, 0.2767], ["Si", 0.625, 0.625, 0.2767], ["Si", 0.875, 0.875, 0.2767], ["Si", 0.0, 0.0, 0.2371], ["Si", 0.25, 0.25, 0.2371], ["Si", 0.0, 0.5, 0.2371], ["Si", 0.25, 0.75, 0.2371], ["Si", 0.5, 0.0, 0.2371], ["Si", 0.75, 0.25, 0.2371], ["Si", 0.5, 0.5, 0.2371], ["Si", 0.75, 0.75, 0.2371], ["Si", 0.125, 0.375, 0.1976], ["Si", 0.375, 0.125, 0.1976], ["Si", 0.125, 0.875, 0.1976], ["Si", 0.375, 0.625, 0.1976], ["Si", 0.625, 0.375, 0.1976], ["Si", 0.875, 0.125, 0.1976], ["Si", 0.625, 0.875, 0.1976], ["Si", 0.875, 0.625, 0.1976], ["Si", 0.0, 0.25, 0.1581], ["Si", 0.25, 0.0, 0.1581], ["Si", 0.0, 0.75, 0.1581], ["Si", 0.25, 0.5, 0.1581], ["Si", 0.5, 0.25, 0.1581], ["Si", 0.75, 0.0, 0.1581], ["Si", 0.5, 0.75, 0.1581], ["Si", 0.75, 0.5, 0.1581], ["Si", 0.125, 0.125, 0.1186], ["Si", 0.375, 0.375, 0.1186], ["Si", 0.125, 0.625, 0.1186], ["Si", 0.375, 0.875, 0.1186], ["Si", 0.625, 0.125, 0.1186], ["Si", 0.875, 0.375, 0.1186], ["Si", 0.625, 0.625, 0.1186], ["Si", 0.875, 0.875, 0.1186], ["Si", 0.0006, 0.9997, 0.0793], ["Si", 0.2515, 0.2466, 0.0785], ["Si", 0.0071, 0.4953, 0.0776], ["Si", 0.2521, 0.7436, 0.0788], ["Si", 0.5008, 0.0004, 0.0779], ["Si", 0.7526, 0.2466, 0.0791], ["Si", 0.5063, 0.4992, 0.0797], ["Si", 0.7493, 0.7489, 0.0773], ["Si", 0.1365, 0.3706, 0.036], ["Si", 0.3764, 0.1269, 0.0375], ["Si", 0.1203, 0.8677, 0.0413], ["Si", 0.3841, 0.6201, 0.0394], ["Si", 0.6306, 0.3743, 0.0401], ["Si", 0.8742, 0.1202, 0.0387], ["Si", 0.6272, 0.88, 0.0367], ["Si", 0.879, 0.6198, 0.0386], ["Si", 0.9869, 0.2564, 0.0002], ["Si", 0.2645, 0.9711, 0.0035], ["Si", 0.9749, 0.7688, 0.0], ["Si", 0.296, 0.4705, 0.9981], ["Si", 0.4965, 0.2679, 0.9995], ["Si", 0.7714, 0.9832, 0.9956], ["Si", 0.4816, 0.7706, 0.9994], ["Si", 0.7799, 0.4707, 0.9997], ["Zn", 0.8267, 0.0758, 0.5543], ["Zn", 0.0618, 0.6299, 0.5532], ["O", 0.427, 0.4817, 0.4349], ["O", 0.5104, 0.6702, 0.6165], ["O", 0.4566, 0.8268, 0.8623], ["O", 0.1961, 0.9133, 0.8433], ["O", 0.4524, 0.9705, 0.5087], ["Zn", 0.5793, 0.4745, 0.7938], ["Zn", 0.9034, 0.0057, 0.7054], ["Zn", 0.9077, 0.5618, 0.4744], ["Zn", 0.1909, 0.6189, 0.4664], ["O", 0.5558, 0.7116, 0.7119], ["O", 0.4174, 0.4132, 0.8152], ["O", 0.0769, 0.9756, 0.707], ["Zn", 0.4128, 0.0023, 0.6829], ["Zn", 0.1176, 0.232, 0.4824], ["N", 0.2855, 0.2555, 0.908], ["O", 0.6296, 0.3961, 0.5645], ["Zn", 0.3863, 0.887, 0.5523], ["Al", 0.6505, 0.1572, 0.9237], ["Zn", 0.7036, 0.6606, 0.7481], ["Zn", 0.7774, 0.9252, 0.6557], ["Zn", 0.5018, 0.6326, 0.4676], ["O", 0.0059, 0.6957, 0.4996], ["O", 0.6634, 0.3254, 0.8118], ["Zn", 0.5857, 0.7068, 0.5673], ["Al", 0.4127, 0.3631, 0.9213], ["Zn", 0.1313, 0.5675, 0.6368], ["N", 0.7987, 0.2242, 0.8996], ["O", 0.1581, 0.7449, 0.4282], ["Zn", 0.3635, 0.648, 0.9316], ["Zn", 0.8324, 0.2702, 0.6808], ["Zn", 0.0844, 0.5694, 0.9381], ["Zn", 0.4021, 0.0699, 0.7776], ["Zn", 0.3435, 0.3816, 0.473], ["Zn", 0.8621, 0.3718, 0.9244], ["Zn", 0.6034, 0.7424, 0.6584], ["Zn", 0.1006, 0.1529, 0.5692], ["O", 0.7989, 0.9528, 0.5097], ["Zn", 0.0222, 0.5545, 0.8538], ["O", 0.2141, 0.1115, 0.7734], ["O", 0.1859, 0.2433, 0.5329], ["O", 0.8856, 0.3654, 0.9872], ["Zn", 0.0788, 0.3532, 0.7898], ["Al", 0.806, 0.9228, 0.7828], ["Zn", 0.135, 0.8023, 0.6959], ["O", 0.9788, 0.7731, 0.5765], ["Al", 0.2944, 0.7986, 0.8607], ["O", 0.761, 0.0224, 0.602], ["O", 0.5249, 0.595, 0.5229], ["O", 0.6505, 0.6363, 0.8046], ["O", 0.2017, 0.0004, 0.961], ["Zn", 0.9437, 0.1164, 0.9045], ["O", 0.3763, 0.464, 0.5704], ["Zn", 0.143, 0.3191, 0.8792], ["O", 0.8415, 0.4354, 0.5056], ["Zn", 0.1483, 0.5273, 0.7162], ["O", 0.7842, 0.7464, 0.6522], ["Zn", 0.3271, 0.6391, 0.537], ["Zn", 0.4286, 0.5005, 0.6246], ["Zn", 0.3138, 0.5095, 0.849], ["O", 0.2426, 0.2674, 0.4434], ["Zn", 0.8839, 0.629, 0.6878], ["Zn", 0.023, 0.8642, 0.8515], ["N", 0.0589, 0.6391, 0.6836], ["N", 0.6069, 0.6285, 0.4193], ["N", 0.0922, 0.4934, 0.5876], ["Zn", 0.5922, 0.222, 0.5594], ["O", 0.1463, 0.4382, 0.836], ["O", 0.0257, 0.1995, 0.958], ["Zn", 0.238, 0.1975, 0.7223], ["O", 0.5237, 0.0652, 0.4378], ["O", 0.98, 0.9385, 0.9026], ["Zn", 0.6226, 0.4153, 0.7026], ["Zn", 0.3834, 0.8834, 0.4673], ["O", 0.1362, 0.7889, 0.7612], ["O", 0.8261, 0.7179, 0.4425], ["N", 0.5145, 0.7284, 0.9524], ["Zn", 0.4076, 0.1349, 0.8908], ["O", 0.7619, 0.5383, 0.7129], ["N", 0.8629, 0.8623, 0.9845], ["O", 0.5806, 0.1978, 0.9686], ["O", 0.0116, 0.4555, 0.9041], ["N", 0.9195, 0.2949, 0.8037], ["O", 0.2407, 0.4987, 0.5033], ["O", 0.6868, 0.8964, 0.8177], ["N", 0.31, 0.1532, 0.6732], ["Zn", 0.9597, 0.3769, 0.6005], ["Zn", 0.9922, 0.7881, 0.4463], ["N", 0.7162, 0.2698, 0.7181], ["Zn", 0.3374, 0.7456, 0.6285], ["Zn", 0.341, 0.4225, 0.7652], ["Zn", 0.1939, 0.1677, 0.9438], ["O", 0.3703, 0.8706, 0.9934], ["Zn", 0.5499, 0.8571, 0.913], ["O", 0.3102, 0.5836, 0.6594], ["Zn", 0.6231, 0.9524, 0.5173], ["Zn", 0.7699, 0.7259, 0.8448], ["O", 0.3956, 0.5066, 0.8984], ["O", 0.7501, 0.5072, 0.9539], ["O", 0.1812, 0.3653, 0.7428], ["Zn", 0.1136, 0.9688, 0.7638], ["Zn", 0.7973, 0.2901, 0.8478], ["O", 0.9183, 0.2339, 0.559], ["Zn", 0.9751, 0.134, 0.8163], ["O", 0.2375, 0.5518, 0.963], ["O", 0.036, 0.5228, 0.4367], ["Zn", 0.4187, 0.5919, 0.7074], ["O", 0.2842, 0.8702, 0.6667], ["O", 0.5673, 0.8896, 0.5693], ["O", 0.5826, 0.9321, 0.6529], ["N", 0.5374, 0.3866, 0.652], ["O", 0.7334, 0.1968, 0.4371], ["Zn", 0.44, 0.2414, 0.6484], ["O", 0.4855, 0.3204, 0.5028], ["O", 0.7185, 0.7646, 0.8988], ["N", 0.4948, 0.0277, 0.7333], ["N", 0.9472, 0.7015, 0.8379], ["Zn", 0.8441, 0.0644, 0.4625], ["Al", 0.4995, 0.4416, 0.5379], ["N", 0.4217, 0.1107, 0.8315], ["Zn", 0.9303, 0.0779, 0.6338], ["O", 0.2712, 0.6726, 0.8286], ["O", 0.8726, 0.3744, 0.4073], ["O", 0.9499, 0.9566, 0.4306], ["Zn", 0.5296, 0.7582, 0.8152], ["O", 0.3496, 0.7174, 0.4833], ["Zn", 0.2099, 0.4056, 0.5551], ["Zn", 0.9825, 0.7311, 0.7838], ["Zn", 0.8345, 0.8678, 0.9275], ["O", 0.7934, 0.038, 0.7482], ["O", 0.0399, 0.7235, 0.9592], ["O", 0.241, 0.7552, 0.9066], ["O", 0.2834, 0.5927, 0.7478], ["Zn", 0.6614, 0.6446, 0.9382], ["Al", 0.5987, 0.9984, 0.6067], ["Zn", 0.5802, 0.1996, 0.4708], ["Zn", 0.7942, 0.2916, 0.7661], ["O", 0.8349, 0.7842, 0.7567], ["N", 0.4043, 0.3755, 0.977], ["Zn", 0.8758, 0.7986, 0.5284], ["Zn", 0.6406, 0.1161, 0.7274], ["N", 0.0812, 0.0301, 0.6066], ["O", 0.7097, 0.1864, 0.5174], ["O", 0.4997, 0.4648, 0.7408], ["Zn", 0.1274, 0.872, 0.5867], ["Zn", 0.2352, 0.0864, 0.8377], ["Zn", 0.6732, 0.4268, 0.6223], ["Zn", 0.8487, 0.6848, 0.6045], ["O", 0.9399, 0.2577, 0.642], ["Zn", 0.1877, 0.0411, 0.6524], ["O", 0.95, 0.196, 0.4808], ["Zn", 0.1236, 0.8646, 0.9309], ["Zn", 0.5082, 0.8576, 0.7358], ["O", 0.7411, 0.0322, 0.9513], ["O", 0.7557, 0.687, 0.5525], ["O", 0.5168, 0.1354, 0.5995], ["O", 0.9561, 0.9633, 0.8036], ["Zn", 0.7653, 0.5096, 0.5496], ["Al", 0.2717, 0.7182, 0.7796], ["Zn", 0.5098, 0.2717, 0.837], ["N", 0.2729, 0.7733, 0.574], ["N", 0.3637, 0.8902, 0.4123], ["Zn", 0.5527, 0.9894, 0.8425], ["O", 0.5588, 0.0324, 0.9006], ["O", 0.0812, 0.1555, 0.8619], ["O", 0.1161, 0.1166, 0.4061], ["Al", 0.8541, 0.2771, 0.513], ["O", 0.4037, 0.8093, 0.7786], ["O", 0.821, 0.4992, 0.6062], ["O", 0.5373, 0.278, 0.898]]}, "definitions": "The barrier for holes is the channel's valence edge less the insulator's, and that for electrons is the insulator's conduction edge less the channel's. By our own rule, the glass's valence edge passes over one filled level for every 20 anions, which in oxides usually puts it 0.2 to 0.7 eV under the highest, and with nitrogen can put it further. Its conduction edge passes over up to as many empty levels that are spread over fewer than ten atoms.", "notes_on_the_results": {"why_null": "Most of this design's stacks have no gap, so charge can cross their interfaces and pin the line-up. The mean barriers are left null, as are those of each stack with no gap."}, "run_times": ["r²SCAN and HSE06 on the channel's crystal in our DFT code (8 atoms): 26 s on 16 vCPUs (Intel Xeon).", "melt, quench and vibrations of the glass with PET-MAD, 6 runs (137 atoms): 1,464 to 2,942 s each on 4 vCPUs (AMD EPYC, Intel Xeon).", "r²SCAN relaxation of the glass in our DFT code, 6 runs (137 atoms): 277 to 1,744 s each on 16 vCPUs (Intel Xeon).", "levels of the glass in our DFT code, once with HSE06 and twice with dielectric-dependent PBE0, 6 runs (137 atoms): 796 to 1,626 s each on 16 vCPUs (Intel Xeon).", "melt and quench of the insulator on the channel with PET-MAD, 10 runs (259 atoms): 1,018 to 1,546 s each on 16 vCPUs (AMD EPYC, Intel Xeon).", "r²SCAN relaxation of the stack in our DFT code, 10 runs (259 atoms): 207 to 738 s each on 16 vCPUs (AMD EPYC, Intel Xeon)."]}